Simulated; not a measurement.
{"formula": "Rb3Ce2TbS6", "space_group": "C2/m", "property": "relaxed structure and formation energy", "method": {"name": "r²SCAN+rVV10", "program": "our DFT code", "known_error": "On compounds with a large volume per atom in our tests, it missed measured formation enthalpies by 0.06 eV per atom and volumes by 1.7% on average. Its competing phases and elements may have used any of our builds. Put on one zero, their energies agreed within 0.13 meV per atom in nine of ten, but about one magnetic run in fifty ended in another state."}, "notes": ["A learned potential took the relaxation's first steps, and DFT finished it. No distortion of lower symmetry was looked for, except any that an order of spins or orbitals brings, so the crystal may be unstable against one.", "The hull is built from a list of measured and predicted phases of these elements, in the same method. Most of those were relaxed by a learned potential and then loosely by DFT, which in a few left the potential's cell as it was.", "A label such as Rb1 counts that element's sites, in the structure's order.", "The formation energy is relative to bcc Rb, fcc Ce, hcp Tb (taken without spin, though weak 5d moments would lower that metal by about 20 meV per atom in r²SCAN with 4f frozen) and orthorhombic S₈.", "Our list of phases has no other structure of this formula, so none was compared.", "Tb is calculated as trivalent, with its 4f electrons held in the core, so their moment and levels are left out. Its PAW file is pslibrary's, regenerated with an added f projector that was set by agreement with VASP.", "Holding 4f in the core leaves false steps in formation energy from one lanthanide to the next. The energy above the hull mostly cancels these steps. r²SCAN leaves the 4f electron of trivalent Ce at the Fermi level, which can make an insulator a metal. A partly filled 4f shell has several states in r²SCAN, and a calculation can end in one that is up to 0.1 eV per atom above the lowest. A frozen 4f shell overstates the lanthanides' contraction. In our r²SCAN tests against measured cells, insulators' volumes were typically 2% too large with Pr or Nd and 1 to 2% too small with Dy to Tm, against 0.5% too large with Y, La or Lu.", "Beside the open 4f shell of trivalent Ce, Eu or Yb, the gap in r²SCAN+rVV10 usually opens at the 4f levels, and was 4 to 8 times too narrow in our tests on five oxides.", "r²SCAN+rVV10 can choose the wrong magnetic order, or give one to a crystal that really has none.", "The moment on Ce is the spin alone, without the orbital moment, which opposes the spin and is usually larger."], "caution": "Some of these results are doubtful; see the notes after them.", "structure": {"cell": {"a": 7.241, "b": 12.542, "c": 7.98, "beta": 107.61}, "sites": [["Rb", "2a", 0, 0, 0], ["Rb", "4g", 0, 0.3322, 0], ["Ce", "4h", 0, 0.1666, 0.5], ["Tb", "2d", 0, 0.5, 0.5], ["S", "4i", 0.2416, 0, 0.6978], ["S", "8j", 0.228, 0.3378, 0.6974]], "relaxed_in": "r²SCAN+rVV10", "before_relaxation": {"source": "a calculated one from the Alexandria database", "space_group": "C2/m", "cell": {"a": 7.277, "b": 12.604, "c": 8.052, "beta": 107.54}, "sites": [["Rb", "2a", 0, 0, 0], ["Rb", "4g", 0, 0.333, 0], ["Ce", "4h", 0, 0.1666, 0.5], ["Tb", "2d", 0, 0.5, 0.5], ["S", "4i", 0.2386, 0, 0.6947], ["S", "8j", 0.2281, 0.3368, 0.6946]]}}, "values": {"formation_energy_eV_per_atom": -2.141, "energy_above_hull_meV_per_atom": 3, "band_gap_eV": 0.75, "gap_is_direct": false, "least_direct_gap_eV": 0.78, "density_g_per_cm3": 4.27, "volume_Å3_per_atom": 28.78, "magnetic_order_without_the_4f_moments_of_Tb": "ferromagnetic", "kind_of_order_is_decided_in_this_method": false, "net_moment_without_the_4f_moments_of_Tb_μB_per_formula_unit": 2.0, "dimensions_of_bonding": 3, "is_polar": false, "nearest_neighbours_Å": {"Tb–S": 2.79, "Ce–S": 2.87, "Rb–S": 3.31}, "neighbours": {"Rb1": "6 S (4 at 3.31 and 2 at 3.38 Å) [RbS₆ octahedron, angles 76 to 104°]", "Rb2": "6 S (2 at 3.31, 2 at 3.32 and 2 at 3.37 Å) [RbS₆ octahedron, angles 76 to 103°]", "Ce": "6 S at 2.87 Å [CeS₆ octahedron, angles 83 to 95°]", "Tb": "6 S at 2.79 Å [TbS₆ octahedron, angles 86 to 94°]", "S1": "1 Tb at 2.79 Å, 2 Ce at 2.87 Å and 3 Rb (2 at 3.32 and 1 at 3.38 Å)", "S2": "1 Tb at 2.79 Å, 2 Ce at 2.87 Å and 3 Rb (2 at 3.31 and 1 at 3.37 Å)"}, "lowest_mixture_of_other_formulas": [{"formula": "RbCeS2", "space_group": "R-3m", "share_of_atoms": 0.667, "formation_energy_eV_per_atom": -2.128, "structure_is_from": "the Materials Project"}, {"formula": "RbTbS2", "space_group": "R-3m", "share_of_atoms": 0.333, "formation_energy_eV_per_atom": -2.179, "structure_is_from": "the Materials Project"}], "energy_above_that_mixture_meV_per_atom": 3}, "notes_on_the_results": {"notes": ["Through its 6 S, Ce shares edges with 3 Ce and 3 Tb. Through its 6 S, Tb shares edges with 6 Ce. That count leaves out Rb.", "The magnetic order is undecided, since the lowest states are too close to rank with confidence.", "The gap depends on the order: in r²SCAN+rVV10 and on the same k-points, another state, with opposed spins and no net moment, has a gap that is 0.11 eV wider.", "The band gap is indirect, from Γ to the zone-boundary point k = (0, 1, 0). Both edges of the gap belong to the majority spin. The least direct gap within one spin lies at the zone-boundary point k = (0, 1, 0). Here k is in the reciprocal axes of the conventional cell."]}, "run_times": {"relaxation_and_ground_state": ["The learned potential PET-OMat, first guess at the structure, which DFT may not use (12 atoms): 8 s on 4 vCPUs (AMD EPYC).", "Our DFT code, r²SCAN+rVV10 single point (12 atoms, 30 k-points, spin-polarised): 2.8 min on 4 vCPUs (Intel Xeon).", "Our DFT code, r²SCAN+rVV10 single point, 9 runs (spin-polarised): from 23 s (12 atoms, 63 k-points, light settings) to 3.1 min (24 atoms, 32 k-points, light settings) on 16 vCPUs (Intel Xeon), summing to 9.6 min.", "Our DFT code, r²SCAN+rVV10 relaxation (12 atoms, 4×4×4 k-mesh, spin-polarised, 5 steps): 2.5 min on 16 vCPUs (Intel Xeon).", "Our DFT code, r²SCAN+rVV10 single point (12 atoms, 63 k-points, light settings): 15 s on 4 vCPUs (Intel Xeon).", "Our DFT code, r²SCAN+rVV10 single point, 7 runs (spin-polarised): from 20 s (12 atoms, 63 k-points, light settings) to 70 s (24 atoms, 32 k-points, light settings) on 16 vCPUs (Intel Xeon), summing to 5.2 min.", "Our DFT code, r²SCAN+rVV10 single point with band energies, 2 runs (12 atoms, 5×5×5 k-mesh, spin-polarised): 77 s (bands at 33 k-points) and 79 s (bands at 136 k-points) on 16 vCPUs (Intel Xeon).", "Together these used 5.5 vCPU-hours."]}}